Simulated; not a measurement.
{"formula": "YIn(PO4)2", "space_group": "I-4m2", "property": "band gap under pressure", "method": {"name": "r²SCAN, from cells of slightly less and more volume with the shape and atoms relaxed, at 0 K", "program": "dft", "known_error": "In our tests of r²SCAN on nine mostly stiff crystals without moments, the gap's dE/d ln V was on average 1.0 eV from the measured one and its dE/dP 7 meV per GPa, though a soft crystal's error per GPa can be many times that."}, "notes": ["The remaining notes are on the crystal's structure and ground state.", "The gap in r²SCAN is typically 20 to 30% too narrow, by our tests."], "structure": {"cell": {"a": 6.817, "c": 5.949}, "sites": [["Y", "2a", 0, 0, 0], ["In", "2c", 0, 0.5, 0.25], ["P", "2b", 0, 0, 0.5], ["P", "2d", 0, 0.5, 0.75], ["O", "8i", 0.1774, 0, 0.6614], ["O", "8i", 0.3258, 0, 0.085]], "relaxed_in": "r²SCAN", "starting_structure": "a calculated one, made by putting other elements into a structure from the Materials Project or the Crystallography Open Database and relaxing it with the learned potential PET-OMat"}, "values": {"gap_slope_with_pressure_meV_per_GPa": 63.0, "gap_slope_with_log_volume_eV": -9.08, "least_direct_gap_slope_with_log_volume_eV": -9.08, "hydrostatic_bulk_modulus_GPa": 144}, "ground_state": {"method": "r²SCAN", "program": "dft", "energy_above_hull_meV_per_atom": 28, "band_gap_eV": 4.14, "magnetic_order": "none"}, "notes_on_the_results": {"notes": ["With 2% less and more volume (steps of 0.02 in ln V), and the shape and atoms relaxed, the pressure changes by +3.08 and −2.68 GPa, which is a bulk modulus of 144 GPa. Each 1% of volume changes a by 0.45% and c by 0.10%.", "The r²SCAN gap changes by +186 meV when squeezed and by −178 meV when stretched, so dE/d ln V is −9.08 eV and dE/dP is 63.0 meV per GPa.", "The gap stays direct, so the least direct gap has nearly the same slope."]}, "run_times": {"this_property": ["r²SCAN relaxation in a fixed cell, 5 runs (12 atoms, 256 k-points): from 6 s (1 step) to 12 s (2 steps) on 16 vCPUs (AMD EPYC), summing to 50 s.", "r²SCAN single point with band energies, 3 runs (12 atoms, 4×4×4 k-mesh, bands at 38 k-points): 9 to 11 s each on 4 vCPUs (AMD EPYC), summing to 30 s.", "Together these used 15 vCPU-minutes."]}}